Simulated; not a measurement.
{"formula": "Zn3B7O13Cl", "space_group": "R3c", "property": "Raman spectrum", "method": {"name": "harmonic modes at Γ, from force constants, Born charges and Raman tensors by perturbation theory in r²SCAN, with Placzek's formula for a powder's areas at 532 nm and 300 K, off resonance", "program": "The DFT code, with our own scripts for the modes, their symmetries and their areas", "known_error": "In our tests on 40 insulators, half of 110 measured Raman lines were met within 1.4%, and nine in ten within 7%; the line of largest area was the one that is measured strongest in 8 of 10 crystals (whose spectra we took from memory), and no efficiency was set against a measured one."}, "notes": ["Strongest means of largest area. Widths aren't calculated, and a narrow line may stand taller.", "Only a few kinds of bond are examined in naming a mode's motion, so it may also stretch others.", "Stability away from Γ wasn't calculated.", "The remaining notes are on the crystal's structure and ground state.", "The gap in r²SCAN is typically 20 to 30% too narrow, by our tests."], "structure": {"cell": {"a": 8.532, "c": 20.976}, "sites": [["Zn", "18b", 0.041, 0.5198, 0], ["B", "6a", 0, 0, 0.1094], ["B", "18b", 0.0042, 0.5017, 0.2564], ["B", "18b", 0.102, 0.2043, 0.4781], ["O", "6a", 0, 0, 0.4955], ["O", "18b", -0.0005, 0.16, 0.612], ["O", "18b", 0.023, 0.2213, 0.9187], ["O", "18b", 0.0261, 0.4373, 0.6947], ["O", "18b", 0.0704, 0.3755, 0.1371], ["Cl", "6a", 0, 0, 0.2747]], "relaxed_in": "r²SCAN", "starting_structure": "a calculated one from the Materials Project"}, "values": {"lines_allowed_by_symmetry": 70, "strongest_line_cm-1": 171, "strongest_line_percent_of_area": 25, "strongest_line_efficiency_1e-9_per_cm_per_sr": 17, "total_efficiency_1e-9_per_cm_per_sr": 68, "lines": [{"frequency_cm-1": 91, "symmetry": "E", "area_percent_of_strongest": 1, "kinetic_energy_and_motion": "Zn 88%"}, {"frequency_cm-1": 108, "symmetry": "E", "area_percent_of_strongest": "<1", "kinetic_energy_and_motion": "Zn 92%"}, {"frequency_cm-1": 132, "symmetry": "A1", "area_percent_of_strongest": 5, "kinetic_energy_and_motion": "Zn 74%"}, {"frequency_cm-1": 147, "symmetry": "E", "area_percent_of_strongest": 2, "kinetic_energy_and_motion": "Zn 80%"}, {"frequency_cm-1": 158, "symmetry": "E", "area_percent_of_strongest": "<1", "kinetic_energy_and_motion": "Zn 61%, O 29%"}, {"frequency_cm-1": 163, "symmetry": "A1", "area_percent_of_strongest": 23, "kinetic_energy_and_motion": "Zn 86%"}, {"frequency_cm-1": 170, "symmetry": "E", "area_percent_of_strongest": 63, "kinetic_energy_and_motion": "Zn 61%, Cl 29%"}, {"frequency_cm-1": 171, "symmetry": "A1", "area_percent_of_strongest": 100, "kinetic_energy_and_motion": "Cl 66%, Zn 27%"}, {"frequency_cm-1": 180, "symmetry": "E", "area_percent_of_strongest": 19, "kinetic_energy_and_motion": "Cl 82%, Zn 16%"}, {"frequency_cm-1": 187, "symmetry": "E", "area_percent_of_strongest": 2, "kinetic_energy_and_motion": "Zn 50%, Cl 44%"}, {"frequency_cm-1": 189, "symmetry": "A1", "area_percent_of_strongest": 10, "kinetic_energy_and_motion": "O 80%, B 17%"}, {"frequency_cm-1": 200, "symmetry": "E", "area_percent_of_strongest": 12, "kinetic_energy_and_motion": "Zn 42%, O 39%"}, {"frequency_cm-1": 207, "symmetry": "E", "area_percent_of_strongest": 5, "kinetic_energy_and_motion": "O 52%, Zn 35%"}, {"frequency_cm-1": 211, "symmetry": "A1", "area_percent_of_strongest": 7, "kinetic_energy_and_motion": "Zn 50%, O 38%"}, {"frequency_cm-1": 219, "symmetry": "E", "area_percent_of_strongest": 2, "kinetic_energy_and_motion": "O 74%, B 17%"}, {"frequency_cm-1": 235, "symmetry": "A1", "area_percent_of_strongest": 2, "kinetic_energy_and_motion": "O 58%, Zn 19%, B 18%"}, {"frequency_cm-1": 249, "symmetry": "E", "area_percent_of_strongest": 2, "kinetic_energy_and_motion": "O 80%"}, {"frequency_cm-1": 301, "symmetry": "E", "area_percent_of_strongest": 1, "kinetic_energy_and_motion": "O 81%"}, {"frequency_cm-1": 341, "symmetry": "E", "area_percent_of_strongest": 2, "kinetic_energy_and_motion": "O 89%"}, {"frequency_cm-1": 355, "symmetry": "E", "area_percent_of_strongest": 5, "kinetic_energy_and_motion": "O 89%"}, {"frequency_cm-1": 356, "symmetry": "A1", "area_percent_of_strongest": 7, "kinetic_energy_and_motion": "O 88%"}, {"frequency_cm-1": 371, "symmetry": "E", "area_percent_of_strongest": "<1", "kinetic_energy_and_motion": "O 83%, B 16%"}, {"frequency_cm-1": 389, "symmetry": "A1", "area_percent_of_strongest": 26, "kinetic_energy_and_motion": "O 92%"}, {"frequency_cm-1": 399, "symmetry": "E", "area_percent_of_strongest": "<1", "kinetic_energy_and_motion": "O 89%"}, {"frequency_cm-1": 433, "symmetry": "E", "area_percent_of_strongest": "<1", "kinetic_energy_and_motion": "O 90%"}, {"frequency_cm-1": 453, "symmetry": "A1", "area_percent_of_strongest": 2, "kinetic_energy_and_motion": "O 88%"}, {"frequency_cm-1": 460, "symmetry": "E", "area_percent_of_strongest": "<1", "kinetic_energy_and_motion": "O 83%, B 16%"}, {"frequency_cm-1": 466, "symmetry": "E", "area_percent_of_strongest": 1, "kinetic_energy_and_motion": "O 84%, B 16%"}, {"frequency_cm-1": 496, "symmetry": "E", "area_percent_of_strongest": "<1", "kinetic_energy_and_motion": "O 82%, B 17%"}, {"frequency_cm-1": 522, "symmetry": "E", "area_percent_of_strongest": "<1", "kinetic_energy_and_motion": "O 81%, B 18%"}, {"frequency_cm-1": 532, "symmetry": "A1", "area_percent_of_strongest": 8, "kinetic_energy_and_motion": "O 77%, B 22%"}, {"frequency_cm-1": 552, "symmetry": "A1", "area_percent_of_strongest": 2, "kinetic_energy_and_motion": "O 73%, B 27%"}, {"frequency_cm-1": 560, "symmetry": "E", "area_percent_of_strongest": "<1", "kinetic_energy_and_motion": "O 72%, B 27%"}, {"frequency_cm-1": 583, "symmetry": "E", "area_percent_of_strongest": "<1", "kinetic_energy_and_motion": "O 60%, B 40%"}, {"frequency_cm-1": 604, "symmetry": "E", "area_percent_of_strongest": "<1", "kinetic_energy_and_motion": "O 79%, B 20%"}, {"frequency_cm-1": 612, "symmetry": "E", "area_percent_of_strongest": "<1", "kinetic_energy_and_motion": "O 67%, B 33%"}, {"frequency_cm-1": 627, "symmetry": "A1", "area_percent_of_strongest": 2, "kinetic_energy_and_motion": "O 64%, B 36%"}, {"frequency_cm-1": 627, "symmetry": "E", "area_percent_of_strongest": "<1", "kinetic_energy_and_motion": "O 52%, B 47%"}, {"frequency_cm-1": 646, "symmetry": "A1", "area_percent_of_strongest": 6, "kinetic_energy_and_motion": "O 69%, B 30%"}, {"frequency_cm-1": 664, "symmetry": "E", "area_percent_of_strongest": "<1", "kinetic_energy_and_motion": "B 62%, O 37%"}, {"frequency_cm-1": 671, "symmetry": "A1", "area_percent_of_strongest": 2, "kinetic_energy_and_motion": "O 75%, B 25%"}, {"frequency_cm-1": 708, "symmetry": "E", "area_percent_of_strongest": "<1", "kinetic_energy_and_motion": "O 86%"}, {"frequency_cm-1": 725, "symmetry": "E", "area_percent_of_strongest": 1, "kinetic_energy_and_motion": "O 84%, B 16%"}, {"frequency_cm-1": 750, "symmetry": "E", "area_percent_of_strongest": "<1", "kinetic_energy_and_motion": "O 71%, B 29%; stretches B–O"}, {"frequency_cm-1": 793, "symmetry": "A1", "area_percent_of_strongest": "<1", "kinetic_energy_and_motion": "O 83%, B 17%"}, {"frequency_cm-1": 795, "symmetry": "E", "area_percent_of_strongest": "<1", "kinetic_energy_and_motion": "O 87%"}, {"frequency_cm-1": 801, "symmetry": "E", "area_percent_of_strongest": "<1", "kinetic_energy_and_motion": "O 88%"}, {"frequency_cm-1": 851, "symmetry": "A1", "area_percent_of_strongest": "<1", "kinetic_energy_and_motion": "O 57%, B 43%"}, {"frequency_cm-1": 858, "symmetry": "E", "area_percent_of_strongest": "<1", "kinetic_energy_and_motion": "O 83%, B 17%"}, {"frequency_cm-1": 883, "symmetry": "E", "area_percent_of_strongest": "<1", "kinetic_energy_and_motion": "O 73%, B 27%"}, {"frequency_cm-1": 910, "symmetry": "E", "area_percent_of_strongest": 4, "kinetic_energy_and_motion": "B 64%, O 36%; stretches B–O"}, {"frequency_cm-1": 934, "symmetry": "E", "area_percent_of_strongest": "<1", "kinetic_energy_and_motion": "B 55%, O 45%; stretches B–O"}, {"frequency_cm-1": 943, "symmetry": "A1", "area_percent_of_strongest": 5, "kinetic_energy_and_motion": "O 59%, B 41%; stretches B–O"}, {"frequency_cm-1": 946, "symmetry": "E", "area_percent_of_strongest": "<1", "kinetic_energy_and_motion": "O 63%, B 37%; stretches B–O"}, {"frequency_cm-1": 959, "symmetry": "A1", "area_percent_of_strongest": 3, "kinetic_energy_and_motion": "B 51%, O 49%; stretches B–O"}, {"frequency_cm-1": 979, "symmetry": "E", "area_percent_of_strongest": 1, "kinetic_energy_and_motion": "O 63%, B 37%; stretches B–O"}, {"frequency_cm-1": 994, "symmetry": "E", "area_percent_of_strongest": "<1", "kinetic_energy_and_motion": "B 53%, O 47%; stretches B–O"}, {"frequency_cm-1": 996, "symmetry": "A1", "area_percent_of_strongest": 1, "kinetic_energy_and_motion": "B 63%, O 37%; stretches B–O"}, {"frequency_cm-1": 1017, "symmetry": "A1", "area_percent_of_strongest": 9, "kinetic_energy_and_motion": "B 54%, O 46%; stretches B–O"}, {"frequency_cm-1": 1059, "symmetry": "A1", "area_percent_of_strongest": 4, "kinetic_energy_and_motion": "B 82%, O 18%; stretches B–O"}, {"frequency_cm-1": 1059, "symmetry": "E", "area_percent_of_strongest": 9, "kinetic_energy_and_motion": "B 75%, O 25%; stretches B–O"}, {"frequency_cm-1": 1073, "symmetry": "E", "area_percent_of_strongest": 3, "kinetic_energy_and_motion": "B 79%, O 21%; stretches B–O"}, {"frequency_cm-1": 1078, "symmetry": "E", "area_percent_of_strongest": 3, "kinetic_energy_and_motion": "B 64%, O 35%; stretches B–O"}, {"frequency_cm-1": 1081, "symmetry": "A1", "area_percent_of_strongest": 3, "kinetic_energy_and_motion": "O 55%, B 45%; stretches B–O"}, {"frequency_cm-1": 1125, "symmetry": "E", "area_percent_of_strongest": "<1", "kinetic_energy_and_motion": "B 70%, O 30%; stretches B–O"}, {"frequency_cm-1": 1137, "symmetry": "A1", "area_percent_of_strongest": 12, "kinetic_energy_and_motion": "B 68%, O 31%; stretches B–O"}, {"frequency_cm-1": 1169, "symmetry": "E", "area_percent_of_strongest": 9, "kinetic_energy_and_motion": "B 82%, O 18%; stretches B–O"}, {"frequency_cm-1": 1191, "symmetry": "E", "area_percent_of_strongest": 5, "kinetic_energy_and_motion": "B 73%, O 27%; stretches B–O"}, {"frequency_cm-1": 1378, "symmetry": "E", "area_percent_of_strongest": "<1", "kinetic_energy_and_motion": "B 73%, O 27%; stretches B–O"}, {"frequency_cm-1": 1389, "symmetry": "E", "area_percent_of_strongest": 5, "kinetic_energy_and_motion": "B 73%, O 27%; stretches B–O"}], "optical_modes_by_where_symmetry_allows_them": {"Raman and infrared": "23A1 + 47E", "neither Raman nor infrared": "24A2"}, "mean_electronic_permittivity": 3.09}, "ground_state": {"method": "r²SCAN", "program": "dft", "energy_above_hull_meV_per_atom": 0, "magnetic_order": "none"}, "notes_on_the_results": {"notes": ["A spectrum might not resolve the strongest and the line at 170.5 cm⁻¹. As one line, they would have an efficiency of 27.2 × 10⁻⁹ per cm and steradian, but only vibrations that symmetry makes equal count as one line here.", "In the vibration at 171 cm⁻¹, with the largest move of an atom taken as 0.1 Å, the first-order changes of length include −0.01 to +0.02 Å for Zn–O (2.01 to 2.07 Å long, and changing most at 2.07) and −0.07 Å for Zn–Cl (2.49 Å long).", "For the three strongest lines, the sites with at least 15% of the kinetic energy are: Cl (66%) and Zn (27%) in the A1 line at 171 cm⁻¹; Zn (61%) and Cl (29%) in the E line at 170 cm⁻¹; O4 (42%), O3 (21%) and O5 (19%) in the A1 line at 389 cm⁻¹. An element's sites are numbered in the structure's order.", "Polar modes are given at their transverse frequencies, with only the Raman area that is scattered within about 15 cm⁻¹ of those. Their longitudinal and oblique waves scatter at other frequencies, up to 1415 cm⁻¹, and are left out of the lines, the total and the shares."]}, "run_times": {"this_property": ["r²SCAN DFPT Γ-point phonons, permittivity and Born charges with their ground state (48 atoms, 3×3×3 k-mesh, further k-points of its own for the field's response): 3.5 min on 16 vCPUs (Intel Xeon).", "r²SCAN DFPT Raman tensors and χ⁽²⁾ with their ground state (48 atoms, 2×2×2 k-mesh, 3×3×3 k-mesh for the density and further k-points of its own for the field's response): 2.7 min on 16 vCPUs (Intel Xeon).", "Together these used 99 vCPU-minutes."]}}